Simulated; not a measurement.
{"formula": "NiHf3S6", "space_group": "R-3", "property": "plasma frequency and Fermi velocity", "method": {"name": "r²SCAN", "program": "The DFT code and BoltzTraP2 26.3.1", "known_error": "In our tests on 28 metals, its plasma frequencies missed the measured ones by 13% in the median and were mostly too high, most of all in the magnets Fe and FeSn, at 1.7 and 2.6 times the measured."}, "notes": ["BoltzTraP2 interpolated the bands from 5852 irreducible k-points. The sums over the Fermi surface are at 300 K, without spin–orbit coupling, averaged over magnetic domains. The plasma frequency is Drude's, unscreened. All electrons are taken to have one mean free path λ, which isn't calculated. Correlations that make electrons heavier are left out.", "These are the figures of the magnetic order that is given, and can change much with that order.", "The remaining notes are on the crystal's structure and ground state.", "Without a U, r²SCAN can turn an insulating sulfide or selenide with moments into a metal, as r²SCAN did GaV₄S₈ in our tests, though most such metals had no gap in HSE06 either.", "r²SCAN can give a metal moments that are too large, or that the real one lacks, and can choose the wrong order."], "caution": "Some of these results are doubtful; see the notes after them.", "values": {"plasma_frequency_eV": 1.42, "rms_fermi_velocity_1e5_m_per_s": 2.34, "resistivity_times_mean_free_path_1e-16_ohm_m2": 60.6, "lowest_plasma_frequency_eV": 1.39, "highest_plasma_frequency_eV": 1.44, "resistivity_times_mean_free_path_along_best_axis_1e-16_ohm_m2": 60.4, "resistivity_times_mean_free_path_along_worst_axis_1e-16_ohm_m2": 61.1}, "structure": {"cell": {"a": 6.192, "c": 17.407}, "sites": [["Ni", "3a", 0, 0, 0], ["Hf", "3b", 0, 0, 0.5], ["Hf", "6c", 0, 0, 0.1728], ["S", "18f", 0.0046, 0.3268, 0.0809]], "relaxed_in": "r²SCAN", "starting_structure": "a calculated one from the Alexandria database"}, "ground_state": {"method": "r²SCAN", "program": "dft", "energy_above_hull_meV_per_atom": 77, "magnetic_order": "antiferromagnetic"}, "notes_on_the_results": {"notes": ["The plasma frequency is 1.44 eV in the ab plane and 1.39 along c, with a root mean square of 1.42. On their own k-mesh, these sums have 0.27 states per eV and atom at the Fermi level.", "The resistivity times λ is 60.4 × 10⁻¹⁶ Ω m² in the ab plane and 61.1 along c, with a harmonic mean of 60.6.", "In this method it has few carriers, whose number rests on a slight overlap of the bands, so these figures are only rough."]}, "run_times": {"this_property": ["r²SCAN single point with band energies, 22 runs (20 atoms, 224 k-points, spin-polarised): from 2.1 min (bands at 100 k-points) to 4.7 min (bands at 520 k-points) on 16 vCPUs, summing to 81 min.", "BoltzTraP2, band interpolation and Boltzmann transport, 4 runs (20 atoms): from 3 s (12 bands, 100 irreducible k-points) to 20 s (14 bands, 2,080 irreducible k-points) on 4 vCPUs (AMD EPYC), summing to 31 s.", "BoltzTraP2, band interpolation and Boltzmann transport (20 atoms, 14 bands, 5,852 irreducible k-points): 85 s on 32 vCPUs (AMD EPYC).", "Together these used 22 vCPU-hours."]}}